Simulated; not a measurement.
{"fragment": "CH3CNCH3", "formula": "C3H6N", "face": "NiSi(111)", "about": "Part of a network of reactions for the thermal atomic layer deposition of NiSi on itself. The slab was cut from the crystal at rev-vdW-DF2's lattice (a = 5.156, b = 3.364, c = 5.600 Å), and is 8.2 Å thick, with its lowest 57% of atoms held and Ni and Si outermost. In rev-vdW-DF2 it had the lowest surface energy, by only 1 to 3%, of 39 endings of 9 low-index faces that aren't polar, each in its smallest cell, at chemical potentials midway between those of the film's equilibria with its two neighbouring solids. In rev-vdW-DF2's tests of this slab with Cl, CO and an adatom, a finer k-mesh than the energies' moved an energy of adsorption by up to 0.01 eV (0.8%), a wider cell (where the site was the same) by 0.009 eV (0.7%), and more held layers by 0.03 eV (2.3%), where the percentages are of those energies' mean size.", "method": "Plane-wave PAW DFT. rev-vdW-DF2 made the structures and vibrations, from starts that learned potentials proposed, and r²SCAN+rVV10, optB88-vdW and RPBE are single points on those structures. optB88-vdW is close kin to rev-vdW-DF2, so their agreement shows little, and RPBE has no dispersion, so it binds large fragments too weakly. A star marks what is adsorbed. Each fragment is alone in its cell on a clean face, where a film that grows is crowded and rough. Energies are electronic, with no zero-point energy unless they say so. The slab is Ni42Si48, with its lowest 51 atoms held, in a cell of 1.16 nm² by 25 Å, with a dipole correction. Its k-mesh is 2×2 shifted for structures and 3×3 shifted for energies, which are extrapolated from a Gaussian smearing of 0.2 eV. Each energy had a search for lower electronic states. rev-vdW-DF2's also tested for a magnet, and the other methods have spin only where it found one. Free molecules and solids were relaxed in rev-vdW-DF2 too, in cells and meshes of their own, and each method has one cutoff for them and the slab. Atoms count as bonded within 1.22 times the sum of their covalent radii plus 0.1 Å, and hollows of different stacking aren't told apart. Wavenumbers are with the slab held still, so by the reduced mass the stretch of a bond to one of its atoms is too low, by up to about half where that atom is much the lighter.", "search": "The learned potential PET-MAD relaxed 112 starts, which were made by docking it at random sites. It then tried 64 changes to the lowest. Another learned potential relaxed 144 more starts. DFT relaxed 5 of the proposed structures.", "known_errors": ["Against 9 binding energies of H, O and small molecules on Ru, Rh and Ir, derived from measurements, the mean absolute error was 0.33 eV (29% of the mean size) in rev-vdW-DF2, 0.49 (43%) in r²SCAN+rVV10, 0.33 (29%) in optB88-vdW and 0.29 (25%) in RPBE. In rev-vdW-DF2, all of them were too strong. RPBE's error is mostly that of NH₃ and two alkanes, which it binds too weakly or not at all. In rev-vdW-DF2, 7 differences between them of over 0.2 eV (0.61 on average) were 25% off, and 100% had the right sign. So rev-vdW-DF2 missed our pass mark (0.2 eV and 25%, with differences under 50% off and 85% right in sign). Trends between faces are barely tested. No measured case had a halogen, a precursor or a large ligand, or was on Mo or a compound.", "A random 75 early fragments were searched again, about three times as hard and from another seed. In rev-vdW-DF2 that found a state over 0.1 eV lower (3% of a mean formation energy) in 6 of them, by at most 0.8 eV. The larger ones among them had had about 50 to 65 starts on PET-MAD, where later ones have 112."], "formation_energy_eV": {"reaction": "3 CH4(g) + NH3(g) → CH3CNCH3* + 4.5 H2(g)", "rev-vdW-DF2": 1.82, "r²SCAN+rVV10": 2.06, "optB88-vdW": 1.73, "RPBE": 3.06, "range": "1.33 eV, 61% of their mean size (0.33 eV without RPBE)", "signs": "agree"}, "in_rev-vdW-DF2": {"bonded": "C to 1 Si; N to 1 Si", "bonds_to_the_slab_Å": {"C5–Si(s)": [1.91], "N6–Si(s)": [1.84]}, "own_bonds_Å": {"C1–C5": 1.5, "C5–N6": 1.33, "N6–C7": 1.47}, "bader_charge_e": -0.96, "bader_charges_e": {"C1": 0.01, "C5": -0.06, "N6": -1.41, "C7": 0.31}, "work_function_eV": {"clean": 4.92, "with_it": 3.95}, "largest_move_of_a_slab_atom_Å": 0.2, "poses_and_their_eV_above_it_on_the_structures_mesh": [["C to 1 Si; N to 1 Si", 0.0], ["C to 1 Si; N to 1 Si", 0.05], ["C to 2 Si; N to 1 Si", 0.14]], "structure_Å": "C1 0.00 0.00 2.79; H2 -0.06 0.98 3.28; H3 0.49 -0.69 3.49; H4 -1.02 -0.35 2.59; C5 0.78 0.09 1.51; N6 2.05 0.46 1.53; C7 2.74 0.82 2.78; H8 3.77 1.11 2.54; H9 2.76 -0.03 3.47; H10 2.24 1.67 3.26; Si(s) -0.06 -0.38 -0.14; Si(s) 2.98 0.46 -0.06"}, "run_times": ["a search for a fragment's poses with the learned potential PET-MAD (100 atoms): 461 s on 16 vCPUs (AMD EPYC).", "relaxations with a learned potential, and not DFT (100 atoms): 21 s on one shared H100.", "rev-vdW-DF2 relaxation of a slab, 6 runs (90 to 100 atoms): 40 to 438 s each on 16 vCPUs (AMD EPYC, Intel Xeon).", "rev-vdW-DF2 single point on a slab, with a search for lower electronic states, 3 runs (90 to 100 atoms): 27 to 302 s each on 16 vCPUs (AMD EPYC).", "r²SCAN+rVV10 single point on a slab, with a search for lower electronic states, 2 runs (90 to 100 atoms): 126 to 139 s each on 16 vCPUs (AMD EPYC).", "optB88-vdW single point on a slab, with a search for lower electronic states, 2 runs (90 to 100 atoms): 44 to 53 s each on 16 vCPUs (AMD EPYC).", "RPBE single point on a slab, with a search for lower electronic states, 2 runs (90 to 100 atoms): 29 to 42 s each on 16 vCPUs (AMD EPYC).", "rev-vdW-DF2 force constants of an adsorbate by finite differences in the DFT code, 2 runs (100 atoms): 376 to 485 s each on 16 vCPUs (AMD EPYC)."]}